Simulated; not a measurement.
{"formula": "YFe4Ga", "space_group": "F-43m", "property": "magnetic ground state among collinear orders", "method": {"name": "r²SCAN", "program": "dft", "known_error": "On metals of V to Ni other than oxides and halides in our tests, it told rightly whether a magnet has a net moment or is an antiferromagnet in 82 of 96, made strong magnets' net moments 14% too large on average, and gave moments to 13 of 22 that have no magnetic order. Its competing phases and elements may have used any of our builds. Put on one zero, their energies agreed within 0.13 meV per atom in nine of ten, but about one magnetic run in fifty ended in another state."}, "notes": ["The moments are spins alone, and a site's is that within a sphere whose radius is about 0.4 of its atom's shortest bond.", "Moments that are too large can reverse the polarisation's sign, as they do in iron.", "r²SCAN puts the magnetic metals Cr, Fe and Co too low in energy beside many of their compounds, so one that has been made can seem unstable, most of all where that element is among its competing phases.", "In our tests r²SCAN made most magnetic metals' net moments too large, a few by over half. A weak moment can be several times too large, and even a large one may not be real."], "caution": "Some of these results are doubtful; see the notes after them.", "structure": {"cell": {"a": 7.122}, "sites": [["Y", "4a", 0, 0, 0], ["Fe", "16e", 0.6247, 0.6247, 0.6247], ["Ga", "4c", 0.25, 0.25, 0.25]], "relaxed_in": "r²SCAN", "starting_structure": "a calculated one from the Alexandria database"}, "values": {"magnetic_order": "ferromagnetic", "kind_of_order_is_decided_in_this_method": true, "net_moment_μB_per_formula_unit": 9.72, "magnetisation_T": 1.25, "site_moments_μB": {"Y": -0.3, "Fe": 2.71, "Ga": -0.12}, "spin_polarisation_at_fermi_level_percent": -31, "list_of_orders": [{"order": "parallel spins", "energy_meV_per_magnetic_atom": 0}, {"order": "spins opposed in 1/4 of the Fe–Fe pairs at 2.52 Å and half at 4.36 Å", "energy_meV_per_magnetic_atom": 43}, {"order": "spins opposed in 1/3 of the Fe–Fe pairs at 2.52 Å and 2/3 at 4.36 Å", "energy_meV_per_magnetic_atom": 71}, {"order": "spins opposed in 2/3 of the Fe–Fe pairs at 2.52 Å and 1/3 at 4.36 Å", "energy_meV_per_magnetic_atom": 283}]}, "ground_state": {"method": "r²SCAN", "program": "dft", "energy_above_hull_meV_per_atom": 252}, "notes_on_the_results": {"notes": ["By their coarse meshes of k-points, the list's energies can be several meV off.", "The polarisation is averaged over about 0.1 eV, and is negative since it favours the minority spin.", "The opposed moments on Y are too small to count in the order's name, and over 0.5 μB they would make it ferrimagnetic.", "This is the lowest state found from nine collinear starts. The list's distances and energies, per Fe, are from rougher runs with fewer k-points, on the structure relaxed from parallel spins. With the two compared states relaxed and with the full k-points, the best other state lies 30 meV per Fe higher. The list leaves out further states, from +89 up."]}}